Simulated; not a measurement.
{"formula": "Ag2CuAlTe4", "space_group": "I-4", "property": "electric field gradients and quadrupole couplings", "method": {"name": "r²SCAN+rVV10", "program": "dft", "known_error": "In our tests on 74 crystals, 83 quadrupole couplings of various elements lay typically 10% from the measured ones, and within 25% four times in five, though small ones can be far off."}, "notes": ["The gradients are for atoms at rest. Vzz is the tensor's principal value of largest size. A coupling is the size of eQVzz/h, for the isotope's tabulated quadrupole moment Q (Stone, IAEA, INDC(NDS)-0833, 2021). A site's number counts its element's sites in the structure's order.", "Spin–orbit coupling is left out, which can move the gradients at and beside Te. In our tests it moved some heavy elements' by next to nothing, and Bi's in Bi₂Se₃ by over half."], "caution": "Some of these results are doubtful; see the notes after them.", "values": {"sites": {"Ag1": {"Vzz_1e21_V_per_m2": 1.22, "asymmetry": 0.0}, "Ag2": {"Vzz_1e21_V_per_m2": 2.03, "asymmetry": 0.0}, "Cu": {"Vzz_1e21_V_per_m2": -0.11, "asymmetry": 0.0, "Vzz_axis": "along c", "isotope": "63Cu", "quadrupole_coupling_size_MHz": 0.603, "highest_NQR_line_MHz": 0.301}, "Al": {"Vzz_1e21_V_per_m2": -0.09, "asymmetry": 0.0, "isotope": "27Al", "quadrupole_coupling_size_MHz": 0.316, "highest_NQR_line_MHz": 0.095}, "Te": {"Vzz_1e21_V_per_m2": 7.69, "asymmetry": 0.1}}}, "structure": {"cell": {"a": 6.19, "c": 12.008}, "sites": [["Ag", "2a", 0, 0, 0], ["Ag", "2c", 0, 0.5, 0.25], ["Cu", "2b", 0, 0, 0.5], ["Al", "2d", 0, 0.5, 0.75], ["Te", "8g", 0.2284, 0.2438, 0.622]], "relaxed_in": "r²SCAN+rVV10", "starting_structure": "a calculated one from the Alexandria database"}, "ground_state": {"method": "r²SCAN+rVV10", "program": "dft", "energy_above_hull_meV_per_atom": 63, "magnetic_order": "none"}, "notes_on_the_results": {"notes": ["By Löwdin's projections, Cu's d orbitals hold 9.72 electrons, and dxy + dx²−y² − (dxz + dyz)/2 − dz² is +0.01, with z along the axis of Vzz. These counts move charge from anions to cations, so they compare only between sites with like neighbours, and to about 0.03 electron. A positive imbalance makes Vzz more positive, but uneven p orbitals, which aren't counted, often outweigh it.", "At Ag1, Ag2, Al and Te, a coarser mesh of k-points may change the gradient by up to a quarter, or by 0.04 × 10²¹ V/m² where it is small.", "The remaining notes are on the crystal's structure and ground state.", "Spin–orbit coupling takes the ground state's density of states at the Fermi level from 0.77 to 0.61 per eV per atom. So large a change may come from a sharp peak, and is then unreliable."]}, "run_times": {"this_property": ["r²SCAN+rVV10 single point with electric field gradients, 2 runs (8 atoms): 28 s (864 k-points) and 67 s (2,000 k-points) on 16 vCPUs (AMD EPYC).", "r²SCAN+rVV10 single point (8 atoms, 432 k-points): 25 s on 16 vCPUs (AMD EPYC).", "Together these used 32 vCPU-minutes."]}}